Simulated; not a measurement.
{"formula": "NiF2", "space_group": "P4_2/mnm", "property": "band gap and magnetic moments under pressure", "method": {"name": "r²SCAN+U (U = 2.4 eV on Ni), from cells of slightly less and more volume with the shape and atoms relaxed, at 0 K", "program": "dft", "known_error": "In our tests of r²SCAN on nine mostly stiff crystals without moments, the gap's dE/d ln V was on average 1.0 eV from the measured one and its dE/dP 7 meV per GPa, though a soft crystal's error per GPa can be many times that, and those tests say nothing of a magnet's slopes."}, "notes": ["The remaining notes are on the crystal's structure and ground state.", "In our tests on five chlorides and bromides, the gap in r²SCAN with a U was up to 1.5 eV too narrow. We have tested no fluoride, whose gap may be several eV too narrow.", "r²SCAN+U can choose the wrong magnetic order, or give one to a crystal that really has none."], "caution": "Some of these results are doubtful; see the notes after them.", "structure": {"cell": {"a": 4.663, "c": 3.073}, "sites": [["Ni", "2a", 0, 0, 0], ["F", "4f", 0.303, 0.303, 0]], "relaxed_in": "r²SCAN+U (U = 2.4 eV on Ni)", "starting_structure": "a calculated one from the Materials Project"}, "values": {"gap_slope_with_pressure_meV_per_GPa": 3.8, "gap_slope_with_log_volume_eV": -0.47, "least_direct_gap_slope_with_log_volume_eV": -0.47, "log_moment_slope_with_log_volume": 0.05, "hydrostatic_bulk_modulus_GPa": 125}, "measured": ["The measured bulk modulus is 119.7 GPa, at room temperature, from the elastic constants (assessed by Jones, thesis, 1976).", "Crystals usually soften as they warm, so a modulus that is measured at room temperature tends to lie below the true one at 0 K.", "Measured: bulk modulus 120.7 GPa (adiabatic)."], "ground_state": {"method": "r²SCAN+U", "program": "dft", "energy_above_hull_meV_per_atom": 0, "band_gap_eV": 4.77, "magnetic_order": "antiferromagnetic"}, "notes_on_the_results": {"notes": ["With 2% less and more volume (steps of 0.02 in ln V), and the shape and atoms relaxed, in the same magnetic order, the pressure changes by +2.62 and −2.38 GPa, which is a bulk modulus of 125 GPa. Each 1% of volume changes a by 0.39% and c by 0.23%.", "The r²SCAN+U gap changes by +9 meV when squeezed and by −10 meV when stretched, so dE/d ln V is −0.47 eV and dE/dP is 3.8 meV per GPa.", "The gap stays direct, so the least direct gap has nearly the same slope.", "The integral of the spin density's size, which is 0.65 μB per atom, changes by −0.10% when squeezed and by +0.09% when stretched, so d ln m/d ln V is 0.05.", "A slope of under 1 eV in the volume is within the method's error, so even its sign is unsure.", "The remaining notes are on the crystal's structure and ground state.", "The crystal's relaxation began in space group Pnnm with 6 atoms in the primitive cell, and ended within 0.03 Å of the higher symmetry of space group P4_2/mnm."]}, "run_times": {"this_property": ["r²SCAN+U relaxation in a fixed cell, 6 runs (6 atoms, 540 k-points, spin-polarised): from 9 s (2 steps) to 14 s (4 steps) on 16 vCPUs (AMD EPYC), summing to 71 s.", "r²SCAN+U single point with band energies, 3 runs (6 atoms, 540 k-points, spin-polarised): from 7 s (bands at 118 k-points) to 8 s (bands at 121 k-points) on 16 vCPUs (AMD EPYC), summing to 23 s.", "Together these used 25 vCPU-minutes."]}}